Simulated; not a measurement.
{"film": "amorphous In–Ga–Zn oxide (In:Ga:Zn = 2:1:1)", "defect": "one H in an oxygen vacancy", "method": "Plane-wave PAW DFT in VASP 6.6.1, with the potentials In_d, Ga_d_GW, Zn, O and H, at 450 eV, in a periodic amorphous cell of about 72 metal atoms, made self-consistent at the one k-point (¼, ¼, ¼). Each run begins with a rough one in PBEsol, which in a charged cell gives a BRMIX warning, as it starts from neutral atoms. Every run is a single point at a structure that r²SCAN relaxed in our DFT code, in a cell that a learned potential had quenched. A defect's structure is a minimum from a search about one site. It needn't be the lowest there, nor its charge the stable one. The cell has one defect for about 100 O, and a uniform background cancels any charge. Its O are matched to the perfect film's by the least movement, which also names any vacant site, and a distance from the defect is from the nearest of that site and its H. r²SCAN and LAK are meta-GGAs, and HSE06 is a screened hybrid. A quadrupole coupling, as NMR sees it, is C_Q = eQV_zz/h, where V_zz is the largest principal value in size of the electric field gradient at the nucleus, with the atoms at rest and no spin. η is that tensor's asymmetry, from 0 to 1, and near 1 the sign of C_Q means little. Q is 2.85783 for ²H, −25.58 for ¹⁷O, 772 for ¹¹⁵In, 107 for ⁷¹Ga and 122 for ⁶⁷Zn, in mb (Pyykkö, Mol. Phys. 116, 1328, 2018), the last good to 8%. The cores are frozen, so their polarisation is left out. The atoms described are any H, any hydroxyl's O, the nearest metal to any H on metal and, where electrons are trapped, the nearby metal or pair of metals whose spheres gain most s electrons in r²SCAN. Beside an H, those must also match the metals that hold the electrons in our DFT code. If that leaves no O or no metal, the most changed one is added, which is that within 4 Å whose 1s level the defect moves most, up or down. In, Ga and Zn count as bonded to O within 2.65, 2.35 and 2.5 Å, and to H within 2.45, 2.2 and 2.25, and H to O within 1.3.", "film's_making": "The film is modelled by 8 cubic, periodic and stoichiometric cells of 171 atoms, with no surface and no hydrogen of their own. A learned potential cooled each from a melt, at 10 K/ps from 1,900 to 700 K, at no pressure. r²SCAN relaxed the cells to zero pressure, though a cube keeps a shear stress of about 1 GPa, and aged them: it put a vacancy (neutral, and +2) or a proton at each O, or a hydride beside each metal atom, relaxed, undid that and relaxed again, and kept any form that was over 0.04 eV lower with no O–O or metal–metal bond. A wider search can still find lower ones. A sputtered or ALD film isn't made so, and its structure may differ.", "known_errors": "Against PySCF's r²SCAN with all electrons in 11 small molecules, the gradients at In, Ga and Zn were on average 10 to 12% too small with the usual potentials, and 2 to 4% with semicore ones, which free the next s and p shells. With either they were about 4% too small at O, and 3% too large at H. In four cells of amorphous InGaZnO₄, semicore potentials raised In's by 10%, Ga's by 9% and Zn's by 4%. No value here is corrected for that. In five defects' cells with the usual potentials, a cutoff of 600 eV or four k-points moved an element's in r²SCAN by under 1% on average. No larger cell was tried, and no second code has repeated a film.", "lab_check": "Against seven measured couplings of Zn, Ga and O in crystalline oxides and hydroxides, r²SCAN's median miss was 20%, which misses our bar of 15%, LAK's 20% and HSE06's 18%. r²SCAN's were 20 to 26% too small at three Ga, 43% at the one Zn, and up to 17% too large at three O. With semicore potentials, which we tried afterwards, its median miss was 18%. We found none at In or H, or in a film.", "series": "Quadrupole couplings: single H atoms in oxygen vacancies in amorphous In–Ga–Zn oxide (In:Ga:Zn = 2:1:1)", "cell": {"name": "cell 6, site 140, from a later search", "atoms_with_no_defect": "In36 Ga18 Zn18 O99", "side_Å": 13.0, "film's_density_g/cm³": 6.1}, "charge": "−1", "hydrogen_is": "H on metal", "metals_about_the_vacant_site_in_the_perfect_film": "InGaZn", "atoms_within_4_Å_of_the_defect_or_described_below,_by_their_numbers_in_this_cell,_xyz_in_Å": "the vacant site: -0.11 -2.17 -0.71; H 170: 0.00 0.00 0.00; Ga 40: 0.89 -1.90 -1.96; Zn 69: -1.63 0.23 -0.04; Zn 64: 1.53 0.76 0.25; In 9: 0.98 -2.18 0.68; Zn 60: -2.69 -1.99 -1.19; O 111: -1.62 2.10 0.29; O 109: 1.08 1.34 2.10; O 101: -0.47 -1.63 2.16; O 159: 2.61 -0.80 0.35; O 169: 0.70 -0.19 -2.68; O 133: -2.16 -3.80 -1.67; O 110: 1.43 2.46 -0.69; O 161: -2.32 -0.12 -1.90; O 143: 0.54 -3.03 -3.53; O 165: -2.78 -1.24 0.57; In 35: -0.65 2.55 2.00; Ga 49: -1.52 -5.21 -0.65; O 105: 2.76 -2.13 -2.47; O 85: 1.86 -3.81 1.59; O 74: -0.35 -5.29 0.77; In 20: 0.33 -0.23 3.56; Ga 44: -2.30 -1.98 2.18; Ga 39: 0.88 2.55 -2.52; O 166: -2.40 -3.83 1.92; In 13: -1.22 0.19 -3.70; In 5: -0.80 -4.66 -3.72; O 115: -1.26 1.27 3.55", "about_this_form": ["Its H is bonded as at charge +1, and metals nearby trap the two further electrons. Except in Ga-rich films with no In, such forms nearly always lie over their site's form at +1 in HSE06, even with the Fermi level at the conduction edge."], "nuclei": [{"nucleus": "²H of atom 170", "is": "an H on metal", "neighbours_(and_how_many_O_each_metal_has)": "Zn at 1.64 Å (3 O), Zn at 1.73 Å (3 O); nearest O at 2.67 and 2.71 Å", "C_Q_MHz": {"r²SCAN": 0.075, "LAK": 0.077, "HSE06": 0.078}, "η": {"r²SCAN": 0.24, "LAK": 0.25, "HSE06": 0.23}}, {"nucleus": "¹⁷O of atom 159", "is": "the most changed O within 4 Å", "neighbours_(and_how_many_O_each_metal_has)": "Zn at 1.90 Å (3 O), In at 2.11 Å (6 O), In at 2.16 Å (3 O)", "from_the_defect_Å": 2.75, "in_the_perfect_film": "Zn at 1.84 Å (3 O), In at 2.10 Å (5 O), In at 2.16 Å (6 O)", "moved_from_there_Å": 0.21, "in_the_perfect_film_in_r²SCAN": {"C_Q_MHz": 5.07, "η": 0.18}, "C_Q_MHz": {"r²SCAN": 4.55, "LAK": 4.28, "HSE06": 4.73}, "η": {"r²SCAN": 0.54, "LAK": 0.5, "HSE06": 0.57}}, {"nucleus": "⁶⁷Zn of atom 69", "is": "the nearest metal to an H on metal", "neighbours": "O at 1.90, 1.97 and 2.02 Å; H at 1.64 Å; nearest metal Zn at 2.72 Å", "from_the_defect_Å": 1.64, "in_the_perfect_film": "O at 1.86, 1.86, 2.05 and 2.09 Å; nearest metal Zn at 2.68 Å", "moved_from_there_Å": 0.88, "in_the_perfect_film_in_r²SCAN": {"C_Q_MHz": -36.8, "η": 0.13}, "C_Q_MHz": {"r²SCAN": -19.2, "LAK": -19.2, "HSE06": -20.0}, "η": {"r²SCAN": 0.87, "LAK": 0.91, "HSE06": 0.88}}, {"nucleus": "⁷¹Ga of atom 40", "is": "a metal with a share of the trapped electrons", "neighbours": "O at 1.87, 1.95 and 1.96 Å; nearest metal In at 2.66 Å", "from_the_defect_Å": 1.62, "in_the_perfect_film": "O at 1.80, 1.85, 1.88 and 1.93 Å; nearest metal In at 2.98 Å", "moved_from_there_Å": 0.22, "s_electrons_gained_in_r²SCAN": 0.11, "in_the_perfect_film_in_r²SCAN": {"C_Q_MHz": 24.3, "η": 0.75}, "C_Q_MHz": {"r²SCAN": -24.5, "LAK": -26.2, "HSE06": -25.5}, "η": {"r²SCAN": 0.75, "LAK": 0.71, "HSE06": 0.75}}, {"nucleus": "¹¹⁵In of atom 9", "is": "a metal with a share of the trapped electrons", "neighbours": "O at 2.06, 2.14 and 2.16 Å; nearest metal Ga at 2.66 Å", "from_the_defect_Å": 1.77, "in_the_perfect_film": "O at 2.03, 2.09, 2.10, 2.12 and 2.39 Å; nearest metal Zn at 3.18 Å", "moved_from_there_Å": 0.41, "s_electrons_gained_in_r²SCAN": 0.08, "in_the_perfect_film_in_r²SCAN": {"C_Q_MHz": 182, "η": 0.62}, "C_Q_MHz": {"r²SCAN": -188, "LAK": -194, "HSE06": -200}, "η": {"r²SCAN": 0.65, "LAK": 0.58, "HSE06": 0.59}}], "other_atoms_within_4_Å": {"columns": "the atom (and its neighbours), its distance from the defect in Å, C_Q in MHz in the perfect film in r²SCAN, the same here in r²SCAN, LAK and HSE06, and η here in r²SCAN", "rows": ["Zn 64 (3 O and 1 H, was 3 O) 1.73 53.2 -21.0 -21.0 -22.0 0.58", "Zn 60 (4 O, was 5 O) 2.63 -18.2 32.9 33.4 33.1 0.48", "O 111 (In2Zn) 2.67 3.10 3.28 2.90 3.50 0.55", "O 109 (In3Zn) 2.71 0.88 1.15 1.09 1.18 0.42", "O 101 (In2Ga) 2.75 4.75 5.39 5.06 5.59 0.39", "O 169 (In2Ga) 2.78 3.79 4.27 4.04 4.43 0.24", "O 133 (In2GaZn) 2.79 -2.04 2.51 2.36 2.60 0.86", "O 110 (Ga2Zn) 2.93 4.87 4.85 4.53 5.02 0.63", "O 161 (InGaZn2) 3.00 4.40 2.66 -2.62 2.82 0.99", "O 143 (In3Ga) 3.02 1.71 1.76 1.67 1.77 0.55", "O 165 (GaZn2) 3.10 3.98 4.24 4.00 4.34 0.86", "In 35 (5 O) 3.31 272 279 276 295 0.79", "Ga 49 (4 O) 3.36 18.8 17.0 17.0 17.6 0.45", "O 105 (In3Ga) 3.37 2.83 -2.36 -2.19 -2.49 0.79", "O 85 (In3) 3.44 4.14 3.87 3.52 4.13 0.46", "O 74 (InGa2) 3.46 5.20 5.12 4.79 5.34 0.56", "In 20 (6 O) 3.58 138 -133 -132 -140 0.87", "Ga 44 (4 O) 3.63 -11.9 -10.5 -10.6 -11.0 0.31", "Ga 39 (4 O) 3.69 21.3 23.0 23.0 23.7 0.69", "O 166 (InGa2) 3.87 4.98 4.95 4.61 5.19 0.22", "In 13 (5 O) 3.90 -339 -314 -312 -332 0.33", "In 5 (6 O) 3.97 223 251 248 265 0.63", "O 115 (In3Zn) 3.97 -1.55 -1.59 -1.55 -1.66 0.76"]}, "run_times": ["r²SCAN ground state, with core levels and field gradients, in VASP, 2 runs (171 atoms): 593 to 719 s each on 16 vCPUs (AMD EPYC).", "LAK ground state, with core levels and field gradients, in VASP (171 atoms): 812 s on 16 vCPUs (AMD EPYC).", "HSE06 ground state, with core levels and field gradients, in VASP (171 atoms): 4,112 s on 16 vCPUs (AMD EPYC)."]}